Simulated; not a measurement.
{"formula": "MgGeTeO6", "space_group": "P-31c", "property": "elastic stiffness", "method": {"name": "r²SCAN, from the stresses under strains of about 1% with the atoms relaxed, at 0 K", "program": "dft", "known_error": "In our tests of r²SCAN on semiconductors and insulators without moments, the bulk modulus was typically 6% from the measured one (167 crystals), and the shear modulus 4%, mostly too high (57)."}, "notes": ["The constants are the independent ones, in Voigt's notation, with x along a and y in the plane of a and b.", "The first three moduli are a polycrystal's, as Hill's means of Reuss's and Voigt's bounds, and they give the sound speeds and the Debye temperature. The hydrostatic bulk modulus is a single crystal's, in the limit of zero pressure. The minimum conductivity is Cahill's estimate of what vibrations alone would carry in the same solid fully disordered, at high temperature, and isn't the crystal's.", "An elastically stable crystal can still have unstable vibrations.", "The values leave out spin–orbit coupling.", "The remaining notes are on the crystal's structure and ground state.", "The gap in r²SCAN is typically 20 to 30% too narrow, by our tests."], "structure": {"cell": {"a": 4.969, "c": 9.096}, "sites": [["Mg", "2b", 0, 0, 0], ["Ge", "2c", "1/3", "2/3", 0.25], ["Te", "2d", "2/3", "1/3", 0.25], ["O", "12i", 0.0045, 0.359, 0.1354]], "relaxed_in": "r²SCAN", "starting_structure": "a calculated one from the Alexandria database"}, "values": {"bulk_modulus_GPa": 138, "shear_modulus_GPa": 79.1, "young_modulus_GPa": 199, "poisson_ratio": 0.26, "elastically_stable": true, "elastic_constants_GPa": {"C11": 332, "C12": 135, "C13": 58.8, "C33": 173, "C44": 59.9, "C15": -4.4}, "density_g_per_cm3": 5.47, "hydrostatic_bulk_modulus_GPa": 128, "bulk_modulus_bounds_GPa": [128, 149], "shear_modulus_bounds_GPa": [75.7, 82.5], "universal_anisotropy_index": 0.62, "bulk_over_shear_modulus": 1.75, "young_moduli_along_x_y_z_GPa": [269, 269, 158], "linear_compressibilities_along_x_y_z_per_TPa": [1.55, 1.55, 4.73], "longitudinal_sound_speed_km_per_s": 6.68, "transverse_sound_speed_km_per_s": 3.8, "mean_sound_speed_km_per_s": 4.23, "debye_temperature_K": 569, "minimum_lattice_thermal_conductivity_W_per_m_K": 1.6}, "ground_state": {"method": "r²SCAN", "program": "dft", "energy_above_hull_meV_per_atom": 0, "magnetic_order": "none"}, "run_times": {"this_property": ["r²SCAN relaxation in a fixed cell for the elastic constants, 4 runs (18 atoms, 144 k-points, 4 steps): 10 to 25 s each on 16 vCPUs (AMD EPYC), summing to 65 s.", "r²SCAN relaxation in a fixed cell for the elastic constants (18 atoms, 144 k-points, 1 step): 8 s on 4 vCPUs (AMD EPYC 9R45).", "Together these used 18 vCPU-minutes."]}}